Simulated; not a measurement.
{"formula": "YSc4Ru5", "space_group": "P4/mmm", "property": "plasma frequency and Fermi velocity", "method": {"name": "r²SCAN", "program": "The DFT code and BoltzTraP2 26.3.1", "known_error": "In our tests on 28 metals, its plasma frequencies missed the measured ones by 13% in the median and were mostly too high, most of all in the magnets Fe and FeSn, at 1.7 and 2.6 times the measured."}, "notes": ["BoltzTraP2 interpolated the bands from 5220 irreducible k-points. The sums over the Fermi surface are at 300 K, without spin–orbit coupling. The plasma frequency is Drude's, unscreened. All electrons are taken to have one mean free path λ, which isn't calculated. Correlations that make electrons heavier are left out."], "structure": {"cell": {"a": 3.23, "c": 16.203}, "sites": [["Y", "1a", 0, 0, 0], ["Sc", "2g", 0, 0, 0.2064], ["Sc", "2g", 0, 0, 0.4022], ["Ru", "1d", 0.5, 0.5, 0.5], ["Ru", "2h", 0.5, 0.5, 0.11], ["Ru", "2h", 0.5, 0.5, 0.3044]], "relaxed_in": "r²SCAN", "starting_structure": "a calculated one from the Alexandria database"}, "values": {"plasma_frequency_eV": 6.69, "rms_fermi_velocity_1e5_m_per_s": 6.14, "resistivity_times_mean_free_path_1e-16_ohm_m2": 7.51, "lowest_plasma_frequency_eV": 5.95, "highest_plasma_frequency_eV": 7.02, "resistivity_times_mean_free_path_along_best_axis_1e-16_ohm_m2": 6.91, "resistivity_times_mean_free_path_along_worst_axis_1e-16_ohm_m2": 9.11}, "ground_state": {"method": "r²SCAN", "program": "dft", "energy_above_hull_meV_per_atom": 23, "magnetic_order": "none"}, "notes_on_the_results": {"notes": ["The plasma frequency is 7.02 eV in the ab plane and 5.95 along c, with a root mean square of 6.69. On their own k-mesh, these sums have 0.77 states per eV and atom at the Fermi level.", "The resistivity times λ is 6.91 × 10⁻¹⁶ Ω m² in the ab plane and 9.11 along c, with a harmonic mean of 7.51."]}, "run_times": {"this_property": ["r²SCAN single point with band energies (10 atoms, 288 k-points, bands at 56 k-points): 20 s on 4 vCPUs (AMD EPYC).", "r²SCAN single point with band energies, 14 runs (10 atoms, 288 k-points): from 10 s (bands at 132 k-points) to 37 s (bands at 1,305 k-points) on 16 vCPUs (AMD EPYC), summing to 5.1 min.", "BoltzTraP2, band interpolation and Boltzmann transport, 5 runs (10 atoms, 11 bands): from 14 s (304 irreducible k-points) to 38 s (1,965 irreducible k-points) on 4 vCPUs, summing to 1.7 min.", "BoltzTraP2, band interpolation and Boltzmann transport (10 atoms, 11 bands, 5,220 irreducible k-points): 2.4 min on 32 vCPUs (Intel Xeon).", "Together these used 2.7 vCPU-hours."]}}